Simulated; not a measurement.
{"material": "amorphous Lu₀.₉Si₀.₁O₁.₅₅ on 4H-SiC", "family": "amorphous insulators on GaN and silicon carbide", "design": {"channel": "4H-SiC", "host": "Lu", "guest": "Si", "share": 0.1, "nitrogen": 0}, "what": "one cell of amorphous Lu₀.₉Si₀.₁O₁.₅₅", "formula": "Lu36O62Si4", "method": "Quenched from the melt with the learned potential PET-MAD, which also gave the vibrations, and relaxed with its cell in r²SCAN (our DFT code). The gap with vibrations is from one snapshot, so its difference from the gap at rest is noisy. A gap is at Γ. It passes over one filled level for every 20 anions, and up to as many empty ones that are spread over fewer than ten atoms. The optical permittivity is from r²SCAN in VASP.", "check_against_measurements": {"summary": "Barriers for holes were compared with 18 photoemission values from three groups, mostly of simple oxides on GaN. A change of insulator within one group's values was 0.63 eV off, against 1.03 eV for predicting no change, but among the metal oxides alone it was hardly better than predicting no change. Barriers for electrons failed the same check (1.6 eV off, no better than no change), and oxynitrides, the interface's own dipole and the other properties are unchecked.", "properties": {"barrier for holes": {"bar": "missed, with an error in a change of 0.63 eV, where 0.5 was allowed and predicting no change gives 1.03", "least_change_taken_as_resolved": "0.65 eV"}}, "failed": {"barrier for electrons": "an error in a change of 1.63 eV, against a bar of 0.50 and 1.60 for predicting no change"}}, "known_limit": "Against 12 measured cases on GaN and SiC, ten of this method's conduction edges were within about 0.8 eV, as often high as low. MgO's was about 3 eV too low, and that of an oxide of Al and Ti 1.5 eV too high. So a change in the barrier for electrons between insulators was no better than predicting none.", "caveats": ["By our own rule, a cell is partly crystallised if its cations' strongest Bragg peak is over half a perfect crystal's. Glassy ones have 0.15 to 0.4 of it, and some lie between.", "The hybrid's gaps of these glasses can miss those of real films by about 2 eV either way. Silica's is 9.9 eV against a measured 8.9 (Afanas'ev and Stesmans, 2000), and MgO's barriers on GaN are 2.3 eV for holes and 0.1 for electrons, against a measured 1.2 and 2.8 (Supardan and colleagues, 2019)."], "quench_ps": 13.8, "partly_crystallised": false, "density_g_cm3": 8.475, "optical_permittivity_zz": 3.491, "gap_ev": {"r2scan": 3.744, "hse06": 4.896, "dielectric_dependent_pbe0": 5.967, "dielectric_dependent_pbe0_with_vibrations": 5.637}, "cations": {"Lu": {"anions_around": 6.083, "median_bond_angstrom": 2.227}, "Si": {"anions_around": 4.0, "median_bond_angstrom": 1.635}}, "largest_force_left_ev_angstrom": 0.024, "structure_from_learned_potential": {"lattice_angstrom": [[11.309, 0.0, 0.0], [0.0, 11.309, 0.0], [0.0, 0.0, 11.309]], "sites_fractional": [["O", 0.0545, 0.8999, 0.9212], ["Lu", 0.0632, 0.4838, 0.7412], ["Lu", 0.5654, 0.6977, 0.1947], ["O", 0.3356, 0.714, 0.2207], ["Lu", 0.9144, 0.3683, 0.4935], ["O", 0.2108, 0.1504, 0.6033], ["O", 0.5377, 0.2926, 0.9863], ["Lu", 0.3875, 0.7946, 0.3977], ["O", 0.9106, 0.5917, 0.0509], ["O", 0.8035, 0.255, 0.5988], ["Lu", 0.7036, 0.1721, 0.4504], ["O", 0.5105, 0.1394, 0.3696], ["O", 0.2107, 0.7241, 0.9798], ["O", 0.2433, 0.892, 0.7949], ["Lu", 0.9158, 0.0573, 0.2837], ["Lu", 0.092, 0.5324, 0.3572], ["O", 0.9073, 0.4818, 0.314], ["O", 0.3052, 0.1583, 0.8208], ["Lu", 0.0104, 0.0693, 0.03], ["O", 0.7593, 0.9026, 0.8488], ["O", 0.3962, 0.2917, 0.5122], ["Lu", 0.8596, 0.3304, 0.2118], ["O", 0.4306, 0.3456, 0.2764], ["Si", 0.9226, 0.9762, 0.5755], ["O", 0.9719, 0.0435, 0.692], ["O", 0.0033, 0.005, 0.4589], ["O", 0.281, 0.1822, 0.3476], ["O", 0.3855, 0.4498, 0.9093], ["O", 0.7431, 0.005, 0.3382], ["O", 0.7479, 0.1636, 0.831], ["Lu", 0.2406, 0.3199, 0.9014], ["Lu", 0.5866, 0.3886, 0.1574], ["Lu", 0.2103, 0.0362, 0.4521], ["O", 0.6469, 0.353, 0.4391], ["O", 0.0343, 0.3186, 0.6332], ["O", 0.2405, 0.8923, 0.3463], ["O", 0.0555, 0.9751, 0.1871], ["Lu", 0.406, 0.8535, 0.6892], ["O", 0.2629, 0.9424, 0.0223], ["Lu", 0.4006, 0.6394, 0.9643], ["Si", 0.5094, 0.384, 0.8763], ["O", 0.0053, 0.2185, 0.1579], ["O", 0.5473, 0.8662, 0.3211], ["O", 0.2776, 0.2168, 0.0563], ["O", 0.0243, 0.5365, 0.533], ["Lu", 0.1793, 0.2778, 0.2105], ["Lu", 0.8538, 0.6515, 0.2247], ["O", 0.5671, 0.0379, 0.0509], ["Lu", 0.4138, 0.1508, 0.6571], ["Lu", 0.1793, 0.8313, 0.1903], ["Lu", 0.1509, 0.0666, 0.7571], ["O", 0.548, 0.5282, 0.5993], ["Lu", 0.705, 0.1838, 0.0098], ["Lu", 0.6573, 0.5387, 0.429], ["O", 0.0564, 0.6847, 0.2301], ["Lu", 0.8913, 0.6472, 0.5925], ["O", 0.7359, 0.7836, 0.1581], ["O", 0.7622, 0.3672, 0.0491], ["Lu", 0.642, 0.3543, 0.6342], ["Lu", 0.6118, 0.6519, 0.7246], ["O", 0.2425, 0.4358, 0.6915], ["O", 0.4961, 0.6257, 0.3698], ["O", 0.7797, 0.4987, 0.5774], ["O", 0.9191, 0.8372, 0.6137], ["Lu", 0.3926, 0.0788, 0.9662], ["Lu", 0.5914, 0.0392, 0.2394], ["O", 0.5348, 0.762, 0.0143], ["O", 0.8701, 0.2225, 0.3661], ["Lu", 0.6795, 0.8838, 0.0113], ["O", 0.1206, 0.4584, 0.9224], ["Lu", 0.3588, 0.5298, 0.2712], ["Lu", 0.9096, 0.2321, 0.7541], ["Si", 0.1948, 0.8591, 0.9252], ["Lu", 0.6699, 0.0249, 0.7282], ["Lu", 0.1993, 0.3303, 0.5365], ["Lu", 0.0953, 0.5797, 0.0556], ["O", 0.8302, 0.0504, 0.0783], ["O", 0.781, 0.0045, 0.56], ["O", 0.435, 0.6789, 0.7828], ["O", 0.0631, 0.1786, 0.8779], ["Lu", 0.3608, 0.5555, 0.602], ["O", 0.4946, 0.3102, 0.7556], ["O", 0.1873, 0.4693, 0.1859], ["Lu", 0.9177, 0.8079, 0.807], ["O", 0.6143, 0.4833, 0.8523], ["O", 0.3352, 0.7319, 0.5633], ["O", 0.0906, 0.3408, 0.3807], ["O", 0.2675, 0.5065, 0.4392], ["Lu", 0.8002, 0.5103, 0.9198], ["O", 0.5961, 0.8205, 0.6215], ["O", 0.7866, 0.6637, 0.7896], ["O", 0.8966, 0.4096, 0.8089], ["O", 0.4742, 0.5401, 0.1154], ["Si", 0.4132, 0.2435, 0.378], ["O", 0.3639, 0.9805, 0.5518], ["O", 0.0156, 0.661, 0.7499], ["Lu", 0.6879, 0.8583, 0.4553], ["O", 0.4886, 0.0099, 0.792], ["O", 0.6786, 0.22, 0.2065], ["O", 0.5939, 0.1552, 0.6068], ["O", 0.7827, 0.7008, 0.4238], ["O", 0.6858, 0.5415, 0.2318]]}, "structure_after_r2scan": {"lattice_angstrom": [[11.516, -0.147, 0.187], [-0.147, 11.16, 0.223], [0.187, 0.223, 11.296]], "sites_fractional": [["O", 0.0528, 0.8978, 0.9248], ["Lu", 0.0665, 0.4802, 0.7348], ["Lu", 0.5763, 0.7037, 0.2051], ["O", 0.3381, 0.7171, 0.2159], ["Lu", 0.9156, 0.3644, 0.4909], ["O", 0.2087, 0.1384, 0.6016], ["O", 0.5381, 0.3037, 0.9938], ["Lu", 0.3856, 0.7906, 0.4047], ["O", 0.9118, 0.5933, 0.0434], ["O", 0.8029, 0.2472, 0.5975], ["Lu", 0.6976, 0.1751, 0.4499], ["O", 0.5062, 0.1371, 0.3694], ["O", 0.2091, 0.7233, 0.9827], ["O", 0.2361, 0.8904, 0.7914], ["Lu", 0.9225, 0.0623, 0.2972], ["Lu", 0.0924, 0.5313, 0.3504], ["O", 0.9124, 0.4804, 0.3072], ["O", 0.2966, 0.1578, 0.8192], ["Lu", 0.9985, 0.0651, 0.0326], ["O", 0.7577, 0.8978, 0.8454], ["O", 0.39, 0.2908, 0.5072], ["Lu", 0.8613, 0.3326, 0.2047], ["O", 0.4336, 0.3464, 0.2724], ["Si", 0.9206, 0.976, 0.5775], ["O", 0.9655, 0.0309, 0.6996], ["O", 0.0055, 0.0149, 0.463], ["O", 0.2809, 0.1782, 0.3432], ["O", 0.3971, 0.4701, 0.9122], ["O", 0.745, 0.0082, 0.3366], ["O", 0.7305, 0.1684, 0.8242], ["Lu", 0.2608, 0.3368, 0.8838], ["Lu", 0.5931, 0.3954, 0.1606], ["Lu", 0.2128, 0.0263, 0.4535], ["O", 0.6394, 0.3518, 0.4478], ["O", 0.0329, 0.311, 0.6312], ["O", 0.2277, 0.8708, 0.3605], ["O", 0.0512, 0.9718, 0.1923], ["Lu", 0.4026, 0.8503, 0.6943], ["O", 0.2596, 0.9424, 0.0188], ["Lu", 0.4053, 0.6623, 0.9891], ["Si", 0.5126, 0.3944, 0.8804], ["O", 0.0031, 0.2145, 0.1593], ["O", 0.5498, 0.863, 0.3283], ["O", 0.2788, 0.223, 0.0483], ["O", 0.0255, 0.5373, 0.5304], ["Lu", 0.1788, 0.2756, 0.2025], ["Lu", 0.8591, 0.6525, 0.2181], ["O", 0.5647, 0.0488, 0.052], ["Lu", 0.4082, 0.1486, 0.6567], ["Lu", 0.1784, 0.8306, 0.1937], ["Lu", 0.1429, 0.0657, 0.7641], ["O", 0.5567, 0.5296, 0.6076], ["Lu", 0.6995, 0.1953, 0.0043], ["Lu", 0.6576, 0.5371, 0.4345], ["O", 0.0567, 0.6816, 0.2207], ["Lu", 0.8886, 0.6414, 0.593], ["O", 0.7452, 0.788, 0.1573], ["O", 0.7635, 0.3757, 0.0454], ["Lu", 0.6499, 0.3486, 0.6474], ["Lu", 0.6084, 0.6601, 0.7288], ["O", 0.2466, 0.424, 0.6871], ["O", 0.4876, 0.6149, 0.3788], ["O", 0.7839, 0.488, 0.5707], ["O", 0.9229, 0.8329, 0.6065], ["Lu", 0.3908, 0.0841, 0.9652], ["Lu", 0.5951, 0.0441, 0.2397], ["O", 0.538, 0.7834, 0.0378], ["O", 0.8649, 0.2272, 0.3648], ["Lu", 0.6892, 0.8994, 0.0157], ["O", 0.1247, 0.4521, 0.9158], ["Lu", 0.3584, 0.5288, 0.2643], ["Lu", 0.9043, 0.2234, 0.7546], ["Si", 0.1904, 0.8587, 0.9259], ["Lu", 0.6591, 0.018, 0.7271], ["Lu", 0.1927, 0.32, 0.5305], ["Lu", 0.0936, 0.5746, 0.0457], ["O", 0.8181, 0.0528, 0.0654], ["O", 0.7828, 0.0028, 0.5614], ["O", 0.4554, 0.709, 0.8149], ["O", 0.0449, 0.1709, 0.8774], ["Lu", 0.3742, 0.5302, 0.5758], ["O", 0.4854, 0.3142, 0.7663], ["O", 0.1907, 0.4703, 0.1787], ["Lu", 0.9183, 0.8116, 0.8007], ["O", 0.6264, 0.4815, 0.8451], ["O", 0.3521, 0.7127, 0.5761], ["O", 0.0904, 0.3348, 0.376], ["O", 0.2621, 0.5001, 0.43], ["Lu", 0.8094, 0.515, 0.907], ["O", 0.5945, 0.8345, 0.626], ["O", 0.7854, 0.6661, 0.7726], ["O", 0.8996, 0.4041, 0.804], ["O", 0.4881, 0.5486, 0.1195], ["Si", 0.4108, 0.2405, 0.3745], ["O", 0.3638, 0.9718, 0.5445], ["O", 0.0076, 0.654, 0.7587], ["Lu", 0.6895, 0.8592, 0.458], ["O", 0.4779, 0.0103, 0.7923], ["O", 0.6814, 0.2243, 0.2098], ["O", 0.5883, 0.1553, 0.6103], ["O", 0.7806, 0.7021, 0.4281], ["O", 0.6916, 0.5439, 0.2379]]}, "run_times": ["r²SCAN and HSE06 on the channel's crystal in our DFT code (8 atoms): 8 s on 16 vCPUs (Intel Xeon).", "melt, quench and vibrations of the glass with PET-MAD, 6 runs (102 atoms): 2,100 to 2,197 s each on 4 vCPUs (AMD EPYC).", "r²SCAN relaxation of the glass in our DFT code, 6 runs (102 atoms): 210 to 1,377 s each on 16 vCPUs (AMD EPYC, Intel Xeon).", "levels of the glass in our DFT code, once with HSE06 and twice with dielectric-dependent PBE0, 6 runs (102 atoms): 785 to 1,165 s each on 16 vCPUs (AMD EPYC, Intel Xeon).", "melt and quench of the insulator on the channel with PET-MAD, 10 runs (277 atoms): 814 to 1,359 s each on 16 vCPUs (AMD EPYC, Intel Xeon).", "r²SCAN relaxation of the stack in our DFT code, 10 runs (373 atoms): 285 to 1,320 s each on 16 vCPUs (Intel Xeon)."]}